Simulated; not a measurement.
{"formula": "Hg2In2ZrCl6", "space_group": "C2/m", "property": "effective masses", "method": {"name": "r²SCAN+rVV10 without spin–orbit coupling or phonons, as the bare bands' conductivity masses, averaged over each edge's carriers at 300 K", "program": "The DFT code and BoltzTraP2 26.3.1", "known_error": "In our tests against HSE06 with spin–orbit coupling, r²SCAN's mean masses were 8% off for the electrons of 12 semiconductors and 13% off for the holes of nine, which were mostly too light."}, "notes": ["A carrier's mass is the harmonic mean over directions.", "The distance to the next band is the least at one k-point, among the states within 0.1 eV of the edge.", "Spin–orbit coupling on its heavy atoms can change the masses markedly.", "The remaining notes are on the crystal's structure and ground state.", "The gap of a halide in r²SCAN+rVV10 is typically 25 to 35% too narrow, by our tests."], "values": {"electron_mass_mₑ": 0.39, "electron_masses_by_direction_mₑ": {"at 6° from c": 0.15, "along b": 1.6, "at 6° from the normal to the bc plane": 1.8}, "electron_mass_within_layers_mₑ": 0.28, "electron_density_of_states_mass_mₑ": 0.76, "effective_density_of_conduction_states_at_300_K_per_cm3": 1.7e+19, "conduction_bottom_at": "Γ", "distance_to_the_next_conduction_band_eV": 0.46, "hole_mass_mₑ": 0.44, "hole_masses_by_direction_mₑ": {"at 20° from c": 0.2, "at 20° from the normal to the bc plane": 0.62, "along b": 2.5}, "hole_mass_within_layers_mₑ": 0.31, "hole_density_of_states_mass_mₑ": 0.64, "effective_density_of_valence_states_at_300_K_per_cm3": 1.3e+19, "valence_top_at": "Γ", "distance_to_the_next_valence_band_eV": 0.59}, "structure": {"cell": {"a": 6.536, "b": 15.617, "c": 6.69, "beta": 110.62}, "sites": [["Hg", "4g", 0, 0.3068, 0], ["In", "4h", 0, 0.3326, 0.5], ["Zr", "2c", 0, 0, 0.5], ["Cl", "4i", 0.4008, 0, 0.7033], ["Cl", "8j", 0.0487, 0.1126, 0.2639]], "relaxed_in": "r²SCAN+rVV10", "starting_structure": "a calculated one from the Alexandria database"}, "ground_state": {"method": "r²SCAN+rVV10", "program": "dft", "energy_above_hull_meV_per_atom": 69, "magnetic_order": "none"}, "run_times": {"this_property": ["r²SCAN+rVV10 single point with band energies, 6 runs (11 atoms, 36 k-points): from 10 s (bands at 64 k-points) to 22 s (bands at 320 k-points) on 16 vCPUs (Intel Xeon), summing to 93 s.", "BoltzTraP2, band interpolation and Boltzmann transport (11 atoms, 3 bands, 625 irreducible k-points): 24 s on 4 vCPUs (Intel Xeon).", "Together these used 26 vCPU-minutes."]}}